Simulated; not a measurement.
{"formula": "K2Na4Co2O5", "space_group": "P4_2/mnm", "property": "magnetic ordering temperature, exchange couplings and magnons", "method": {"name": "r²SCAN linear response, with a classical Monte Carlo", "program": "The DFT code and UppASD 6.0.2"}, "notes": ["The spins are turned slightly, with all the electrons free to relax, and the energy is mapped on E = −Σ J e·e over pairs of unit vectors, so a positive J favours parallel spins.", "The response leaves out the U with which the crystal was relaxed.", "The Curie–Weiss temperature is much rougher than an ordering temperature, and can have the wrong sign where couplings compete.", "A coupling's neighbours are the number of such pairs that an atom of its first site has, on average.", "With the same couplings, quantum spins S would have mean-field and Curie–Weiss temperatures (S + 1)/S times as large as these classical ones.", "An element's sites are numbered as they come in the structure.", "The remaining notes are on the crystal's structure and ground state.", "In our tests on oxides, the gap in r²SCAN with a U missed measured ones by 0.5 eV on average, and was about as often too wide as too narrow.", "r²SCAN+U can choose the wrong magnetic order, or give one to a crystal that really has none."], "caution": "Some of these results are doubtful; see the notes after them.", "values": {"neel_temperature_K": 24, "mean_field_temperature_K": 362, "curie_weiss_temperature_K": -366, "model_keeps_the_order": true, "magnon_bandwidth_meV": 32, "mean_spins_with_what_they_induce_μB": {"Co": 2.88}, "chief_couplings": [{"pair": "Co–Co", "distance_Å": 3.8, "neighbours": 1, "spins": "opposed", "J_meV": -86.8}, {"pair": "Co–Co", "distance_Å": 4.49, "neighbours": 2, "spins": "opposed", "J_meV": -3.6}, {"pair": "Co–Co", "distance_Å": 6.06, "neighbours": 8, "spins": "half opposed", "J_meV": 0.12}]}, "structure": {"cell": {"a": 6.289, "c": 10.316}, "sites": [["K", "4f", 0.3042, 0.3042, 0], ["Na", "4d", 0, 0.5, 0.25], ["Na", "4e", 0, 0, 0.2207], ["Co", "4g", 0.2139, 0.7861, 0], ["O", "2a", 0, 0, 0], ["O", "8j", 0.2158, 0.2158, 0.3358]], "relaxed_in": "r²SCAN+U (U = 2.3 eV on Co)", "starting_structure": "a measured one from the Crystallography Open Database"}, "ground_state": {"method": "r²SCAN+U", "program": "dft", "energy_above_hull_meV_per_atom": 0, "magnetic_order": "antiferromagnetic"}, "notes_on_the_results": {"notes": ["In this calculation it is an insulator. The moment on O2 (0.23 μB) counts as induced, and not as a spin. Induced moments are by Hirshfeld's partitioning.", "All of one atom's couplings add up to: Co +93.6 meV. In such a sum each counts as positive where it favours this order. The model fades them out between 7 and 14 Å, and each sum is of the faded ones, though the chief couplings are given whole. In the model, parallel spins lie 94 meV per spin above this order, with the structure held.", "This order isn't quite stable in the model, but cooling it in UppASD finds nothing that is lower by a thousandth of its energy.", "In one direction its order has next to no stiffness, since its layers or chains are hardly coupled or since couplings cancel, and a lone layer or chain of such spins never quite orders. So the Monte Carlo's figure is only an estimate: the temperature at which the order spreads across the finite sample that was simulated, or across one of its layers. Whether and where the real crystal orders would depend on its anisotropy and on quantum fluctuations, which are left out.", "The magnons are from linear spin-wave theory without anisotropy, and a softer mode lies below the long waves, so no speed is given for them.", "The response is on a k-mesh of 75 points, with a smearing of 0.05 eV.", "The remaining notes are on the crystal's structure and ground state.", "The lowest calculated mixture of competing phases rests on the fitted energy of Co, with which that metal's compounds are usually off by 0.1 eV for each of its atoms, and seldom by over 0.3. Alloys and other metal-rich compounds of Co are left out in r²SCAN+U, and one of them might lower the mixture."]}, "run_times": {"this_property": ["r²SCAN single point (26 atoms, 36 k-points, spin-polarised, light settings): 56 s on 4 vCPUs (AMD EPYC).", "r²SCAN single point with exchange couplings (26 atoms, 75 k-points, spin-polarised): 4.6 min on 16 vCPUs (Intel Xeon).", "UppASD, classical Heisenberg Monte Carlo temperature scan with the model's ground state and spin waves (4 spins and 228 couplings per cell, supercells of some thousands of spins): 5.5 min on 2 vCPUs (AMD EPYC).", "UppASD, classical Heisenberg Monte Carlo temperature scan with the model's ground state and spin waves, repeated with runs 16 times as long (4 spins and 228 couplings per cell, supercells of some thousands of spins): 26 min on 4 vCPUs (AMD EPYC).", "Together these used 3.2 vCPU-hours."]}}